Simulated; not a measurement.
{"formula": "FeClF", "space_group": "P4_2/mmc", "property": "refractive index and optical absorption", "method": {"name": "r²SCAN+U by independent particles, moved to HSE06's gap, without excitons, local fields, phonons or spin–orbit coupling", "program": "dft", "known_error": "We have no test on magnets, and in our tests on 54 other crystals with direct gaps over 1.2 eV, it missed the refractive index measured below the gap by 3% on average."}, "notes": ["In a magnet one shift for all transitions is crude, and those within an ion's own shell, which colour many such crystals, are missing.", "The onsets share the error of HSE06's gap. In our tests on 44 magnetic insulators of 3d metals, HSE06 missed the measured gap, mostly an edge of absorption, by 0.7 eV on average, and was usually too wide.", "The remaining notes are on the crystal's structure and ground state.", "In our tests on five chlorides and bromides, the gap in r²SCAN with a U was up to 1.5 eV too narrow. We have tested no fluoride, whose gap may be several eV too narrow.", "r²SCAN+U can choose the wrong magnetic order, or give one to a crystal that really has none."], "structure": {"cell": {"a": 3.857, "c": 6.851}, "sites": [["Fe", "2c", 0, 0.5, 0], ["Cl", "2e", 0, 0, 0.25], ["F", "2b", 0.5, 0.5, 0]], "relaxed_in": "r²SCAN+U (U = 2.5 eV on Fe)", "starting_structure": "a guess, made by putting other elements into another crystal's structure, and relaxing or resizing it with learned potentials"}, "values": {"refractive_index_at_long_wavelengths": 1.76, "electronic_permittivity": 3.11, "refractive_index_at_589_nm": 1.79, "refractive_index_at_589_nm_by_polarisation": {"across c": 1.78, "along c": 1.81}, "birefringence_at_long_wavelengths": 0.024, "birefringence_at_589_nm": 0.025, "abbe_number": 39, "onset_of_direct_absorption_at_1_per_μm_eV": 4.39, "onset_above_band_gap_eV": 0.05, "onset_of_direct_absorption_at_10_per_μm_eV": 4.97, "direct_absorption_at_589_nm_per_μm": 0, "efficiency_of_an_ideal_solar_cell_0.5_μm_thick_by_direct_absorption_percent": 0.0}, "ground_state": {"method": "r²SCAN+U", "program": "dft", "energy_above_hull_meV_per_atom": 0, "magnetic_order": "antiferromagnetic"}, "notes_on_the_results": {"notes": ["Every transition is moved up by 0.65 eV, which makes the least direct gap 4.39 eV, as in HSE06. The band gap in HSE06 is 4.34 eV, and without phonons nothing is absorbed between the two.", "The transition across r²SCAN+U's least direct gap is forbidden or nearly so: its Kane energy 2|p|²/m is under 0.01 eV. The first transition at that point whose mean Kane energy is 1 eV or more lies 2.44 eV higher.", "Some polarisation reaches 1 per μm at 4.39 eV, and at 4.76 eV all of them do, a spread of 0.36 eV. By axis, it is first reached at 4.39 eV across c and 4.76 eV along c. In between, the strongest absorption falls back to 0.98 per μm, at 4.59 eV.", "Up to 11 eV, the mean ε₂, smoothed by 0.1 eV, has 5 peaks, of which the lowest in energy and the most prominent are 0.49 at 5.0 eV, 3.3 at 7.1 eV, 2.9 at 8.3 eV and 4.0 at 9.6 eV."]}, "run_times": {"this_property": ["HSE06 single point with band energies (24 atoms, 16 k-points, bands at 3 k-points, spin-polarised): 30 s on 16 vCPUs (AMD EPYC).", "r²SCAN+U single point with independent-particle optics (24 atoms, 5×5×5 k-mesh, 242 bands, k·p interpolation between the k-points, spin-polarised): 92 s on 16 vCPUs (Intel Xeon).", "r²SCAN+U single point with independent-particle optics (24 atoms, 5×5×5 k-mesh, 1 k-point for the optics, 86 empty bands, spin-polarised): 18 s on 16 vCPUs (AMD EPYC).", "Together these used 37 vCPU-minutes."]}}